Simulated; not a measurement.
{"formula": "ZnS", "space_group": "P6_3mc", "property": "Seebeck coefficient against doping and temperature", "of": {"carriers": "holes"}, "method": {"name": "Boltzmann equation at a constant relaxation time, on HSE06's bands with spin–orbit coupling, as our own script fitted them to its levels and r²SCAN's", "program": "The DFT code and BoltzTraP2 26.3.1", "known_error": "In our only tests with gaps over 1 eV in r²SCAN, on three oxides and TiCoSb, whose gaps reach 2.2 eV, it fell short of all 14 measured coefficients, typically by a third. Our checks add no k-points between the lines that a note describes, so a value can occasionally be off by several times what they show, above all where many bands cross near an edge, as in a supercell."}, "notes": ["Each mass is that of one parabolic band with as many holes and the same conductivity or Seebeck coefficient.", "The values without an axis are for grains of all orientations side by side.", "While one sign of carrier conducts, the coefficient depends on how the relaxation time changes with energy, and not on its length. The second set of values has scattering in proportion to the density of states, which in doped crystals missed measurements by more, nearly always falling short, and sometimes had the wrong sign.", "Doping only moves the Fermi level in the static crystal's bands, which is crude at 10²¹ per cm³. Phonon drag and polarons are left out, and whether the crystal can be so doped or so heated isn't calculated.", "The remaining notes are on the crystal's structure and ground state.", "The gap in r²SCAN is typically 20 to 30% too narrow, by our tests."], "caution": "Some of these results are doubtful; see the notes after them.", "values": {"net_doping_per_cm3": [1e+18, 1e+19, 1e+20, 1e+21], "seebeck_coefficient_microvolt_per_K": {"300 K": [547, 352, 174, 58], "600 K": [657, 459, 267, 111], "900 K": [719, 521, 326, 152]}, "seebeck_coefficient_with_scattering_by_density_of_states_microvolt_per_K": {"300 K": [466, 274, 111, 34], "600 K": [581, 384, 198, 71], "900 K": [648, 450, 258, 104]}, "seebeck_coefficient_by_axis_microvolt_per_K": {"a": {"300 K": [546, 350, 175, 62], "600 K": [660, 463, 272, 114], "900 K": [724, 526, 331, 156]}, "c": {"300 K": [550, 354, 173, null], "600 K": [null, null, null, null], "900 K": [null, null, null, null]}}, "conductivity_over_relaxation_time_1e18_per_ohm_m_s": {"300 K": [0.025, 0.25, 2.5, 21], "600 K": [0.023, 0.23, 2.3, 21], "900 K": [0.022, 0.22, 2.2, 20]}, "conductivity_over_relaxation_time_by_axis_1e18_per_ohm_m_s": {"a": {"300 K": [0.027, 0.27, 2.6, 23], "600 K": [0.025, 0.25, 2.4, 23], "900 K": [0.024, 0.24, 2.4, 23]}, "c": {"300 K": [0.022, 0.22, 2.2, null], "600 K": [null, null, null, null], "900 K": [null, null, null, null]}}, "fermi_level_below_the_valence_band_top_eV": {"300 K": [-0.09, -0.03, 0.05, 0.2], "600 K": [-0.25, -0.13, 0.0, 0.19], "900 K": [-0.44, -0.26, -0.07, 0.17]}, "conductivity_mass_in_electron_masses": {"300 K": [1.1, 1.1, 1.1, 1.4], "600 K": [1.2, 1.2, 1.2, 1.4], "900 K": [1.3, 1.3, 1.3, 1.4]}, "seebeck_mass_in_electron_masses": {"300 K": [1.5, 1.5, 1.6, 2.0], "600 K": [1.8, 1.8, 1.8, 2.0], "900 K": [1.9, 1.9, 1.9, 2.1]}, "highest_power_factor_over_relaxation_time_1e10_W_per_m_K2_s": {"300 K": 8.4, "600 K": 25, "900 K": 47}, "doping_at_that_power_factor_per_cm3": {"300 K": 3e+20, "600 K": 1e+21, "900 K": 1e+21}, "seebeck_coefficient_at_that_power_factor_microvolt_per_K": {"300 K": 113, "600 K": 111, "900 K": 152}, "gap_of_these_bands_eV": 3.37}, "structure": {"cell": {"a": 3.81, "c": 18.689}, "sites": [["Zn", "2a", 0, 0, 0], ["Zn", "2b", "1/3", "2/3", 0.1668], ["Zn", "2b", "1/3", "2/3", 0.8332], ["S", "2a", 0, 0, 0.1251], ["S", "2b", "1/3", "2/3", 0.2916], ["S", "2b", "1/3", "2/3", 0.9581]], "relaxed_in": "r²SCAN", "starting_structure": "a calculated one from the Materials Project"}, "ground_state": {"method": "r²SCAN", "program": "dft", "energy_above_hull_meV_per_atom": 0, "magnetic_order": "none"}, "notes_on_the_results": {"notes": ["The bands are r²SCAN's, corrected by a fit to HSE06's own levels at 35 k-points. Near the edges the fit misses a point that is left out of it by about 3 meV, on average.", "The bands have a gap of 3.37 eV, against a gap of 2.71 eV in r²SCAN with spin–orbit coupling.", "The sums count the calculated bands' states within 1.2 eV of the band edges, with BoltzTraP2's limit on the Fermi function's argument (fd._FD_XMAX) set to 60. For the second set, our script finds the mean squared velocity at each energy in bins of 0.005 meV, on up to eight randomly shifted k-meshes.", "BoltzTraP2 interpolated the bands from 142 k-points that symmetry leaves distinct, and misses further points near the edges by about 2 meV. The crystal's lattice planes lie up to 18.7 Å apart, so each k-point near a band edge was put on a line of 16 across the zone, at right angles to those planes. As a check, the sums were repeated with lines of half as many, and with a Fourier series that is smoother from one line to the next, each time with other random shifts. That changes the given tables of Seebeck coefficients and conductivities by 5% or less, with a coefficient's size taken as at least 86 μV/K and at most 500. Any that it changes by over 5%, or doesn't give, is null, as is an axis's coefficient wherever its conductivity is. So is any mass or power factor that rests on one, or itself changes by over 10%, or whose best doping isn't settled.", "The highest power factor is sought among the dopings of 10¹⁷ to 10²¹ per cm³ that give the coefficient the carriers' own sign, and leave the Fermi level within 0.5 eV of the gap. At 600 and 900 K it is still rising at one of those limits."]}, "run_times": {"this_property": ["r²SCAN+SOC single point with band energies, 5 runs (12 atoms, 72 k-points): from 11 s (bands at 5 k-points) to 32 s (bands at 95 k-points) on 16 vCPUs, summing to 96 s.", "Gaussian-process model of a hybrid's correction to the bands, 3 runs: 1 s each on 4 vCPUs (AMD EPYC), summing to 3 s.", "HSE06+SOC single point with band energies, 2 runs (12 atoms, 25 k-points, light settings): 3.3 min (bands at 12 k-points) and 3.8 min (bands at 18 k-points) on 16 vCPUs (AMD EPYC).", "BoltzTraP2, band interpolation and Boltzmann transport, 3 runs (12 atoms, 36 bands): from 27 s (86 irreducible k-points) to 65 s (142 irreducible k-points) on 4 vCPUs (AMD EPYC), summing to 2.5 min.", "Together these used 2.5 vCPU-hours."]}}